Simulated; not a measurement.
{"formula": "Cs4Ge(P2S6)2", "space_group": "C2/c", "property": "band gap under pressure", "method": {"name": "r²SCAN+rVV10, from cells of slightly less and more volume with the shape and atoms relaxed, at 0 K", "program": "dft", "known_error": "In our tests of r²SCAN on nine mostly stiff crystals without moments, the gap's dE/d ln V was on average 1.0 eV from the measured one and its dE/dP 7 meV per GPa, though a soft crystal's error per GPa can be many times that."}, "notes": ["The remaining notes are on the crystal's structure and ground state.", "The gap in r²SCAN+rVV10 is typically 20 to 30% too narrow, by our tests."], "values": {"gap_slope_with_pressure_meV_per_GPa": -132, "gap_slope_with_log_volume_eV": 1.66, "least_direct_gap_slope_with_log_volume_eV": 1.83, "hydrostatic_bulk_modulus_GPa": 12.6}, "structure": {"cell": {"a": 12.556, "b": 8.243, "c": 24.201, "beta": 101.78}, "sites": [["Cs", "8f", 0.0923, 0.0553, 0.1881], ["Cs", "8f", 0.1907, 0.4873, 0.551], ["Ge", "4e", 0, 0.5008, 0.25], ["P", "8f", 0.0839, 0.3156, 0.869], ["P", "8f", 0.1449, 0.4282, 0.3854], ["S", "8f", 0.0471, 0.2952, 0.4211], ["S", "8f", 0.0576, 0.2259, 0.9401], ["S", "8f", 0.0708, 0.3709, 0.6851], ["S", "8f", 0.1382, 0.3514, 0.2976], ["S", "8f", 0.1746, 0.1934, 0.8249], ["S", "8f", 0.201, 0.0593, 0.5766]], "relaxed_in": "r²SCAN+rVV10", "starting_structure": "a calculated one from the Materials Project"}, "ground_state": {"method": "r²SCAN+rVV10", "program": "dft", "energy_above_hull_meV_per_atom": 0, "band_gap_eV": 2.45, "magnetic_order": "none"}, "notes_on_the_results": {"notes": ["With 2% less and more volume (steps of 0.02 in ln V), and the shape and atoms relaxed, the pressure changes by +0.27 and −0.24 GPa, which is a bulk modulus of 12.6 GPa. Each 1% of volume changes a by 0.33%, b by 0.44% and c by 0.25%, and the angles too.", "The r²SCAN+rVV10 gap changes by −34 meV when squeezed and by +32 meV when stretched, so dE/d ln V is 1.66 eV and dE/dP is −131.9 meV per GPa.", "The least direct gap changes by −38 meV when squeezed and by +36 meV when stretched, so its dE/d ln V is 1.83 eV and its dE/dP is −145.5 meV per GPa."]}, "run_times": {"this_property": ["r²SCAN+rVV10 relaxation in a fixed cell, 7 runs (42 atoms, 36 k-points): from 43 s (4 steps) to 89 s (8 steps) on 16 vCPUs (AMD EPYC), summing to 7.0 min.", "r²SCAN+rVV10 single point with band energies, 3 runs (42 atoms, 9 k-points): from 16 s (bands at 16 k-points) to 26 s (bands at 30 k-points) on 16 vCPUs (AMD EPYC), summing to 59 s.", "Together these used 2.1 vCPU-hours."]}}